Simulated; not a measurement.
{"material": "amorphous SiO₂/largely crystalline HfO₂ with an oxide layer of 75% Sr and 25% Sn", "family": "dipole layers between amorphous silica and largely crystalline hafnia", "design": {"dopant": "Sr", "codopant": "Sn", "share": 25}, "added_cations_1e14_per_cm2": {"Sn": 1.81, "Sr": 5.44}, "method": "Learned potentials made this structure. NEP89 quenched the two films, and PET-MAD relaxed them, and then, with every mass set to 25 u, melted the middle of the stack at 5000 K, held it at 3200 K for 4.5 ps, cooled it to 1400 K in 9 ps and then to 100 K, and relaxed it. r²SCAN at 500 eV (PAW, Γ point, dipole correction) then relaxed it for up to 12 steps, towards 0.12 eV/Å. Atoms tagged 0 stayed where the potentials put them, and those tagged 2 moved as one body. The undoped stacks' and crystalline oxides' values were calculated beforehand in the DFT code, with the same PAW files. A threshold shift is the vacuum step of a blank, which is the same stack with a layer of HfO₂, less this stack's.", "check_against_measurements": "This method missed its check: for six elements, differences between mean shifts were 0.32 V off, where 0.25 was allowed and predicting no change gives 0.44. That supports a large change's direction, and not its size. The other quantities are unchecked. No measured shift was compared for Sn. Measured with Sr alone, in other stacks: the most negative of five caps of unknown dose (Kirsch et al., Applied Physics Letters, 2008), whose shifts were 0.25 to 0.6 V in size (Sivasubramani et al., VLSI Symposium 2007).", "limits": "There is no silicon channel, gate metal or fixed charge, and the layer was put at the interface by hand. The potentials have no explicit long-range electrostatics. PET-MAD's energies favour large dipoles more than r²SCAN's do, so it probably exaggerates differences between layers. The slab's free faces can set its gap. The melt's height is fixed by an assumed volume for each oxide, which the added thickness mostly repeats.", "note": "This is one small glass. Its step scatters from glass to glass by 0.6 to 1.2 V, depending on the layer, so only the mean of many is a prediction. A state's shares are as the DFT code divides it among the atoms, and another division would give other shares.", "zero_of_the_shifts": "The blank only adds HfO₂ to HfO₂, which should shift nothing, yet its vacuum step lies 0.26 ± 0.05 V from that of the stack with no layer, for an unknown cause. So the zero of these shifts is unsure by about that much, and those from the blank were mostly more negative than the measured ones.", "threshold_shift_of_all_cells_V": {"mean": -0.89, "standard_error": 0.088, "cells": 121, "mean_from_the_stack_with_no_layer": -0.623}, "r2SCAN": {"vacuum_step_hafnia_less_silica_eV": -1.309, "slab_gap_eV": 3.779, "highest_filled_state_shares": {"O": 0.95, "Si": 0.03, "Hf": 0.0, "Sn": 0.01, "Sr": 0.01}, "lowest_empty_state_shares": {"O": 0.59, "Si": 0.02, "Hf": 0.14, "Sn": 0.21, "Sr": 0.05}, "threshold_shift_V": -0.06, "largest_force_left_eV_per_angstrom": 0.069, "dopants": {"Sn": {"effective_coordination_number": 4.42, "oxygen_bond_angstrom": 1.995, "share_of_its_oxygens_on_Si": 0.25, "share_of_its_oxygens_on_Hf": 0.5}, "Sr": {"effective_coordination_number": 5.21, "oxygen_bond_angstrom": 2.513, "share_of_its_oxygens_on_Si": 0.47, "share_of_its_oxygens_on_Hf": 0.5}}, "Si_O_Si_bridges": 44, "oxygens_on_one_Si": 8, "O_O_bonds": 0}, "structure_from_the_learned_potentials": {"cell_angstrom": [10.5, 10.5, 29.0], "elements": "O O Si O O O O Si Si O O Si O O O Si O O Si Si Si O O Si O O O Si O O Si Si O O O O O Si Si O O O Si Si O O Si O O Si O O O O O O O O O Si O Si Si O O O O Si Si O O Si Hf O O O Hf Hf O O O Hf O Hf O Hf Hf O O Hf Hf O O O O Hf O O O O Hf Hf O Hf Hf O O O O O O O O O Hf Hf Hf Hf O O O O O Hf O O Hf O O O O Hf O O O Hf Hf O O O Hf O O O O O Sn Sr O Sr Sr O Sr O Sn O O Sr Sr O O O", "tags": "100010111010110001101101111100110011101101010001000101011110010100001000112212121111212222222122211212122112112211121222122111111112122211221221111111111111111111", "positions_angstrom": [[9.466, 1.499, 11.123], [0.514, 7.755, 7.934], [7.578, 5.099, 5.972], [5.448, 2.96, 7.326], [0.247, 9.481, 13.045], [6.96, 9.418, 5.755], [9.909, 6.098, 9.686], [7.855, 1.084, 11.478], [2.65, 0.53, 9.403], [1.35, 4.02, 5.388], [4.365, 7.237, 18.081], [0.034, 3.964, 6.372], [1.232, 1.279, 9.779], [4.886, 9.459, 12.486], [3.249, 5.728, 5.618], [6.077, 6.374, 8.226], [7.47, 6.648, 5.398], [1.564, 7.651, 11.584], [10.238, 0.582, 9.984], [3.808, 7.034, 6.382], [4.136, 4.156, 11.326], [7.482, 1.206, 12.981], [5.039, 7.69, 5.553], [0.186, 8.537, 11.737], [9.535, 7.434, 11.851], [0.041, 9.563, 10.46], [6.662, 1.65, 10.444], [6.572, 5.949, 11.346], [6.71, 7.757, 7.659], [0.316, 5.029, 7.564], [6.612, 0.182, 9.673], [4.305, 9.296, 10.975], [4.504, 6.445, 7.756], [2.979, 3.756, 7.459], [6.744, 8.996, 14.393], [3.16, 10.453, 10.846], [9.743, 2.778, 14.473], [4.164, 3.02, 8.283], [9.6, 5.878, 11.294], [2.006, 0.367, 14.355], [4.05, 3.232, 5.135], [2.026, 6.235, 9.287], [5.555, 2.891, 5.72], [1.11, 9.551, 14.473], [9.461, 0.794, 8.566], [3.743, 1.508, 8.692], [9.966, 0.881, 7.037], [5.388, 9.676, 9.872], [0.534, 10.145, 6.724], [2.902, 4.169, 5.868], [2.411, 9.718, 8.463], [6.187, 6.246, 9.799], [6.595, 4.036, 5.208], [5.553, 4.779, 11.862], [0.008, 2.388, 6.76], [7.85, 10.128, 10.612], [8.062, 5.347, 11.442], [3.123, 5.484, 11.499], [6.468, 7.347, 12.156], [0.559, 6.25, 8.575], [9.084, 4.483, 5.806], [5.783, 8.287, 13.319], [1.488, 8.949, 7.378], [4.3, 3.784, 9.729], [8.576, 0.774, 6.226], [6.12, 1.372, 5.545], [6.996, 5.216, 7.508], [7.029, 0.372, 6.481], [2.604, 6.786, 10.684], [2.605, 8.134, 6.492], [6.599, 0.377, 8.105], [6.583, 7.89, 6.035], [1.099, 3.862, 19.8], [2.212, 8.908, 20.267], [6.518, 5.565, 23.857], [1.599, 0.317, 22.051], [5.848, 3.82, 19.996], [2.71, 9.064, 22.332], [7.473, 1.993, 20.107], [9.376, 3.815, 21.852], [7.375, 2.22, 16.505], [3.237, 5.537, 17.635], [6.764, 10.295, 18.152], [8.55, 5.646, 18.461], [4.076, 2.067, 23.821], [3.24, 8.887, 18.593], [0.124, 0.313, 23.438], [4.129, 0.317, 21.857], [9.325, 2.066, 23.812], [2.713, 2.066, 22.341], [7.96, 5.564, 22.329], [9.323, 5.569, 23.808], [6.52, 9.06, 23.857], [7.059, 4.027, 18.37], [1.267, 2.065, 23.865], [5.375, 0.311, 23.442], [4.127, 3.814, 21.857], [2.085, 3.725, 18.054], [2.823, 0.228, 18.03], [6.846, 3.812, 22.05], [5.924, 7.297, 19.936], [5.373, 7.312, 23.435], [1.85, 8.104, 14.772], [5.374, 3.813, 23.442], [7.962, 2.064, 22.334], [9.928, 6.105, 14.916], [9.345, 7.338, 17.418], [1.596, 3.815, 22.051], [2.227, 5.641, 20.169], [7.117, 7.272, 18.316], [9.374, 7.313, 21.845], [6.846, 0.313, 22.047], [5.08, 5.588, 20.205], [7.622, 5.605, 20.27], [5.872, 3.634, 16.633], [0.121, 3.814, 23.44], [8.465, 9.059, 18.435], [2.71, 5.566, 22.335], [1.266, 5.567, 23.859], [9.378, 0.318, 21.85], [0.132, 4.892, 11.975], [4.124, 7.312, 21.851], [6.519, 2.061, 23.861], [6.109, 0.245, 19.902], [9.258, 0.391, 17.97], [2.33, 2.239, 20.173], [8.484, 2.251, 18.234], [7.169, 4.89, 15.604], [1.852, 5.842, 16.281], [10.264, 5.6, 19.491], [4.421, 2.212, 16.367], [0.121, 7.314, 23.432], [10.015, 8.762, 19.636], [1.593, 7.315, 22.04], [4.076, 9.062, 23.807], [7.96, 9.063, 22.327], [3.444, 2.16, 18.188], [4.482, 5.169, 16.11], [6.844, 7.314, 22.04], [1.268, 9.061, 23.857], [0.799, 7.293, 19.966], [9.325, 9.065, 23.802], [4.075, 5.567, 23.812], [7.47, 9.05, 20.272], [4.874, 9.099, 19.812], [3.839, 7.817, 10.551], [0.457, 7.329, 16.14], [6.12, 7.114, 16.005], [10.128, 2.634, 19.355], [2.895, 5.992, 14.067], [0.594, 0.426, 19.713], [1.65, 7.639, 18.102], [0.712, 2.723, 12.562], [10.442, 9.367, 15.66], [9.094, 4.373, 15.32], [9.339, 4.113, 17.323], [4.739, 7.358, 14.097], [8.422, 0.454, 14.991], [4.187, 1.156, 13.865], [3.512, 3.06, 12.325], [4.965, 1.885, 19.543], [4.583, 3.976, 18.325]]}, "structure_after_r2SCAN": {"cell_angstrom": [10.5, 10.5, 29.0], "elements": "O O Si O O O O Si Si O O Si O O O Si O O Si Si Si O O Si O O O Si O O Si Si O O O O O Si Si O O O Si Si O O Si O O Si O O O O O O O O O Si O Si Si O O O O Si Si O O Si Hf O O O Hf Hf O O O Hf O Hf O Hf Hf O O Hf Hf O O O O Hf O O O O Hf Hf O Hf Hf O O O O O O O O O Hf Hf Hf Hf O O O O O Hf O O Hf O O O O Hf O O O Hf Hf O O O Hf O O O O O Sn Sr O Sr Sr O Sr O Sn O O Sr Sr O O O", "tags": "100010111010110001101101111100110011101101010001000101011110010100001000112212121111212222222122211212122112112211121222122111111112122211221221111111111111111111", "positions_angstrom": [[9.441, 1.482, 11.116], [0.514, 7.755, 7.934], [7.578, 5.099, 5.972], [5.448, 2.96, 7.326], [0.39, 9.458, 12.975], [6.96, 9.418, 5.755], [9.879, 6.162, 9.651], [7.826, 1.101, 11.471], [2.676, 0.501, 9.421], [1.35, 4.02, 5.388], [5.258, 7.004, 17.955], [0.034, 3.964, 6.372], [1.246, 1.236, 9.834], [5.072, 9.442, 12.437], [3.249, 5.728, 5.618], [6.077, 6.374, 8.226], [7.47, 6.648, 5.398], [1.514, 7.636, 11.373], [10.217, 0.565, 9.985], [3.808, 7.034, 6.382], [4.197, 4.142, 11.269], [7.429, 1.254, 12.974], [5.039, 7.69, 5.553], [0.183, 8.503, 11.68], [9.548, 7.385, 11.89], [-0.045, 9.534, 10.424], [6.617, 1.638, 10.436], [6.62, 5.925, 11.315], [6.71, 7.757, 7.659], [0.316, 5.029, 7.564], [6.59, 0.161, 9.67], [4.364, 9.245, 10.98], [4.504, 6.445, 7.756], [2.979, 3.756, 7.459], [7.229, 9.003, 14.143], [3.214, 10.406, 10.848], [10.213, 2.469, 14.176], [4.164, 3.02, 8.283], [9.615, 5.853, 11.248], [2.477, 0.077, 14.168], [4.05, 3.232, 5.135], [2.052, 6.186, 9.233], [5.555, 2.891, 5.72], [1.517, 9.322, 14.232], [9.461, 0.794, 8.566], [3.743, 1.508, 8.692], [9.966, 0.881, 7.037], [5.382, 9.622, 9.81], [0.534, 10.145, 6.724], [2.902, 4.169, 5.868], [2.411, 9.718, 8.463], [6.181, 6.214, 9.793], [6.595, 4.036, 5.208], [5.56, 4.812, 11.898], [0.008, 2.388, 6.76], [7.803, 10.121, 10.643], [8.086, 5.292, 11.398], [3.123, 5.415, 11.443], [6.525, 7.301, 12.128], [0.559, 6.25, 8.575], [9.084, 4.483, 5.806], [6.049, 8.353, 13.289], [1.488, 8.949, 7.378], [4.382, 3.805, 9.692], [8.576, 0.774, 6.226], [6.12, 1.372, 5.545], [6.996, 5.216, 7.508], [7.029, 0.372, 6.481], [2.614, 6.738, 10.641], [2.605, 8.134, 6.492], [6.599, 0.377, 8.105], [6.583, 7.89, 6.035], [1.856, 3.683, 19.578], [3.034, 8.759, 20.018], [7.348, 5.388, 23.59], [2.43, 0.14, 21.784], [6.596, 3.561, 19.762], [3.54, 8.887, 22.066], [8.249, 1.824, 19.845], [10.206, 3.638, 21.585], [8.071, 2.098, 16.283], [3.882, 5.42, 17.486], [7.578, 10.048, 17.824], [9.365, 5.439, 18.217], [4.906, 1.89, 23.554], [4.114, 8.695, 18.387], [0.954, 0.137, 23.171], [4.96, 0.141, 21.59], [10.155, 1.89, 23.545], [3.543, 1.89, 22.075], [8.79, 5.387, 22.062], [10.153, 5.393, 23.541], [7.35, 8.883, 23.59], [7.794, 3.878, 18.155], [2.097, 1.888, 23.598], [6.205, 0.134, 23.175], [4.957, 3.637, 21.591], [2.8, 3.57, 17.812], [3.636, 0.019, 17.787], [7.676, 3.635, 21.783], [6.772, 7.084, 19.654], [6.204, 7.135, 23.168], [2.176, 7.803, 14.185], [6.204, 3.636, 23.176], [8.792, 1.887, 22.068], [10.442, 5.758, 14.599], [10.176, 7.054, 17.166], [2.427, 3.638, 21.784], [3.09, 5.424, 19.912], [7.959, 7.078, 18.025], [10.204, 7.137, 21.579], [7.676, 0.136, 21.78], [6.004, 5.376, 20.052], [8.536, 5.522, 20.019], [6.528, 3.488, 16.447], [0.952, 3.638, 23.173], [9.334, 8.851, 18.104], [3.54, 5.39, 22.068], [2.096, 5.39, 23.592], [10.208, 0.142, 21.583], [0.157, 4.812, 11.796], [4.954, 7.135, 21.584], [7.349, 1.884, 23.594], [6.979, 0.029, 19.592], [10.039, 0.242, 17.747], [3.118, 2.049, 19.912], [9.254, 2.078, 17.977], [7.745, 4.702, 15.313], [2.508, 5.675, 16.031], [11.125, 5.402, 19.207], [5.085, 2.09, 16.135], [0.952, 7.137, 23.165], [10.901, 8.544, 19.269], [2.423, 7.138, 21.773], [4.907, 8.886, 23.54], [8.79, 8.886, 22.06], [4.161, 1.975, 17.984], [5.154, 5.047, 15.952], [7.674, 7.137, 21.773], [2.098, 8.884, 23.59], [1.668, 7.092, 19.711], [10.156, 8.888, 23.536], [4.905, 5.39, 23.546], [8.371, 8.893, 19.971], [5.727, 8.925, 19.605], [3.884, 7.75, 10.634], [1.033, 6.987, 15.691], [6.848, 6.969, 15.805], [10.892, 2.468, 19.105], [3.706, 5.773, 13.966], [1.386, 0.235, 19.458], [2.666, 7.295, 17.951], [1.03, 2.727, 12.229], [11.011, 9.04, 15.541], [9.606, 4.05, 15.061], [10.062, 3.887, 17.028], [5.109, 7.552, 14.299], [8.863, 0.322, 14.702], [4.582, 1.125, 13.774], [3.642, 3.018, 12.262], [5.761, 1.631, 19.22], [5.274, 3.813, 18.169]]}, "run_times": ["melt and quench of 2 cells with the learned potential PET-MAD, 64 runs (162 atoms): 2,131 to 4,715 s each on 4 vCPUs (AMD EPYC, Intel Xeon).", "r²SCAN relaxation, 127 runs (162 atoms): 116 to 2,075 s each on 16 vCPUs (AMD EPYC, Intel Xeon).", "HSE06 single point, 3 runs (162 atoms): 518 to 958 s each on 16 vCPUs (AMD EPYC)."]}